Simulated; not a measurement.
{"formula": "Rb2HgNpBr6", "space_group": "R3", "property": "orbital make-up of the electronic states", "method": {"name": "r²SCAN+U (U = 1 eV on Np), with Löwdin's projections of the states", "program": "dft", "known_error": "We haven't tested it with a U on an f shell, and without a U another choice of orbitals often changes a share by 10 to 60% of itself, and typically moves a centre by 0.1 eV, or by 0.3 for an early metal's d and 0.7 for a metal's p."}, "notes": ["The DFT code projects the states on free atoms' orbitals, made orthogonal by Löwdin's method, and our own script averages over energy, so counts and shares are approximate.", "A shell's centre is the mean energy of the middle 80% of its filled states, over all its element's atoms, and its marks are the means around their 10% and 90% points. Its count includes its share of the bonds, so a formally empty shell has one too.", "Energies are from the valence-band top, and states are counted down to −12 eV, or −17 for Rb 4p, Hg 5d, Np 6d and Br 4p. A shell may have gaps between its marks, so its centre is a mean and needn't be a level. Weight in a distant band can pull a mark far out, and the centre too.", "The U lowers the filled states of the shell that it acts on and raises the empty ones, so these figures depend on its size.", "In reality the 5f states of Np are much changed by spin–orbit coupling and by correlation, which are left out, so their figures are only a rough guide.", "The shares of the highest filled and the lowest empty state are means over any states that are degenerate with them. Those within 0.3 eV can differ, since a flatter band nearby can outweigh that state.", "The d shell of Np is wide enough to take in part of the neighbours' states, so its weight in the filled states can be too high.", "These states are calculated without spin–orbit coupling, which would split Br 4p, Hg 5d and Rb 4p.", "The remaining notes are on the crystal's structure and ground state.", "The ground state's moments on neptunium are the spins alone, without the orbital moments that spin–orbit coupling brings. The real moments on neptunium, and their order, may be quite different, or they may vanish.", "r²SCAN+U can choose the wrong magnetic order, or give one to a crystal that really has none."], "caution": "Some of these results are doubtful; see the notes after them.", "structure": {"cell": {"a": 8.439, "c": 22.068}, "sites": [["Rb", "3a", 0, 0, 0], ["Rb", "3a", 0, 0, 0.4742], ["Hg", "3a", 0, 0, 0.1785], ["Np", "3a", 0, 0, 0.6741], ["Br", "9b", -0.0005, 0.7346, 0.5995], ["Br", "9b", 0.0122, 0.2768, 0.7458]], "relaxed_in": "r²SCAN+U (U = 1 eV on Np)", "starting_structure": "a calculated one from the Alexandria database"}, "values": {"filled_shells": {"Rb 4p": {"electrons_per_atom": 6.0, "centre_eV": -10.03, "lower_mark_eV": -10.1, "upper_mark_eV": -9.9}, "Hg 5d": {"electrons_per_atom": 10.0, "centre_eV": -4.0, "lower_mark_eV": -4.0, "upper_mark_eV": -3.9}, "Np 6d": {"electrons_per_atom": 2.2, "centre_eV": null, "lower_mark_eV": null, "upper_mark_eV": -2.3}, "Np 5f": {"electrons_per_atom": 3.8, "centre_eV": -1.61, "lower_mark_eV": -2.2, "upper_mark_eV": -0.9}, "Br 4p": {"electrons_per_atom": 5.4, "centre_eV": -1.88, "lower_mark_eV": -2.8, "upper_mark_eV": -1.1}}, "shares_within_0.3_eV_of_the_valence_band_top_percent": {"Br 4p": 24, "Np 5f": 4, "Np 6d": 2, "the rest": 70}, "shares_within_0.3_eV_of_the_conduction_band_bottom_percent": {"Np 5f": 83, "Br 4p": 15, "the rest": 2}, "shares_of_the_highest_filled_state_percent": {"Br 4p": 25, "Np 5f": 13, "the rest": 62}, "shares_of_the_lowest_empty_state_percent": {"Np 5f": 85, "Br 4p": 12, "the rest": 3}, "other_spins_edge_below_the_valence_band_top_eV": 0.01, "other_spins_edge_above_the_conduction_band_bottom_eV": 0.81, "top_and_bottom_have_opposite_spins": false}, "ground_state": {"method": "r²SCAN+U", "program": "dft", "energy_above_hull_meV_per_atom": 120, "magnetic_order": "ferromagnetic", "kind_of_order_is_decided_in_this_method": false}, "notes_on_the_results": {"notes": ["Part of Np 6d lies far down, among the s bands, which pull its lower mark down to −14.1 eV, and can pull its centre too, which comes out at −4.16 eV, so neither is given as a value.", "The highest energy at which Rb 4p holds most of the states is −9.93 eV, and the next band begins 5.85 eV above that.", "The rest of the states lies in shells that aren't named, such as most elements' outer s, or in no orbital, as between the atoms. At the valence-band top it is so large that the named shells are a poor description. Most metals' empty p shells aren't projected on, so their neighbours' counts and shares take in part of that weight.", "The remaining notes are on the crystal's structure and ground state.", "The magnetic order is undecided, since the lowest states are too close to rank with confidence. The spins lie 8.4 Å or more apart and hardly couple, so they would be paramagnetic at all but the lowest temperatures.", "The electrons with a U may settle in several states, and this is the lowest that a search found in this cell."]}, "run_times": {"this_property": ["r²SCAN+U single point with density of states (10 atoms, 4×4×4 k-mesh, 8×8×8 k-mesh for the density of states, spin-polarised): 2.5 min on 16 vCPUs (Intel Xeon)."]}}